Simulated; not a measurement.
{"formula": "MgRh2Sn2", "space_group": "P4/mbm", "property": "Mössbauer parameters", "of": {"nucleus": "119Sn"}, "method": {"name": "r²SCAN", "program": "dft", "known_error": "In our tests its isomer shifts missed 27 measured ones by 0.12 mm/s on average, and its splittings were typically a quarter off, and too large for tin(II)."}, "notes": ["The parameters are for atoms at rest. Velocities are for the γ ray of 23.87 keV. The splitting has the sign of eQVzz, for the excited level's tabulated quadrupole moment Q of −132 mb (Stone, IAEA, INDC(NDS)-0833, 2021).", "The isomer shift is against CaSnO₃ or SnO₂, from the density at the nucleus by a straight line that is fitted to the measured shifts of 27 sites. How well it ranks similar crystals hasn't been tested.", "Spin–orbit coupling is left out, which can move the gradients at and beside Sn. In our tests it moved some heavy elements' by next to nothing, and Bi's in Bi₂Se₃ by over half."], "structure": {"cell": {"a": 7.231, "c": 3.44}, "sites": [["Mg", "2a", 0, 0, 0], ["Rh", "4g", 0.1445, 0.6445, 0], ["Sn", "4h", 0.3467, 0.8467, 0.5]], "relaxed_in": "r²SCAN", "starting_structure": "a calculated one from the Alexandria database"}, "values": {"sites": {"Sn": {"isomer_shift_mm_per_s": 1.48, "quadrupole_splitting_mm_per_s": -0.6, "Vzz_1e21_V_per_m2": 6.81, "asymmetry": 0.62, "Vzz_axis": "at right angles to c"}}}, "ground_state": {"method": "r²SCAN", "program": "dft", "energy_above_hull_meV_per_atom": 93, "magnetic_order": "none"}, "notes_on_the_results": {"notes": ["By Löwdin's projections, Sn's valence shell holds 1.37 s and 2.92 p electrons, of which the p orbital along the axis of Vzz holds 1.03 electrons, and the two across it 0.95 each on average. These counts move charge from anions to cations, so they compare only between sites with like neighbours, and to about 0.03 electron. In our tests an imbalance of under 0.2 electron followed the gradient poorly. In a few test crystals an s electron was worth about +3.6 mm/s of shift, and a p electron −0.4."]}, "run_times": {"this_property": ["r²SCAN single point with electric field gradients, 2 runs (10 atoms): 9 s (1,078 k-points) and 15 s (2,160 k-points) on 16 vCPUs (Intel Xeon).", "r²SCAN single point (10 atoms, 504 k-points): 29 s on 4 vCPUs (Intel Xeon).", "Together these used 8.3 vCPU-minutes."]}}